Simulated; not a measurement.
{"formula": "Ba3CuGa2", "space_group": "C2/c", "property": "orbital make-up of the electronic states", "method": {"name": "r²SCAN, with Löwdin's projections of the states", "program": "our DFT code", "known_error": "In our tests on 61 crystals, our DFT code and VASP agreed within 0.05 eV on a centre and 1 point on a share nine times in ten, but another choice of orbitals often changes a share by 10 to 60% of itself, and typically moves a centre by 0.1 eV, or by 0.3 for an early metal's d and 0.7 for a metal's p."}, "notes": ["Our DFT code projects the states on free atoms' orbitals, made orthogonal by Löwdin's method, and our own script averages over energy, so counts and shares are approximate.", "A shell's centre is the mean energy of the middle 80% of its filled states, over all its element's atoms, and its marks are the means around their 10% and 90% points. Its count includes its share of the bonds, so a formally empty shell has one too.", "Energies are from the Fermi level, and states are counted down to −12 eV, or −17 for Ba 5p, Ga 4s and Ga 4p. A shell may have gaps between its marks, so its centre is a mean and needn't be a level. Weight in a distant band can pull a mark far out, and the centre too.", "Densities of states are of both spins, and are converged to about 5%, except beside narrow peaks and in dips. Those at the Fermi level are averaged over about 0.1 eV, so beside a steep edge they take in its tail.", "The rest of the states lies in shells that aren't named, such as most elements' outer s, or in no orbital, as between the atoms. Most metals' empty p shells aren't projected on, so their neighbours' counts and shares take in part of that weight.", "The empty d shell of Ba is projected on for the shares, and not for the counts.", "The d shell of Ba is wide enough to take in part of the neighbours' states, so its weight at the Fermi level can be too high.", "These states are calculated without spin–orbit coupling, which would split Ba 5p."], "values": {"filled_shells": {"Ba 5p": {"electrons_per_atom": 6.0, "centre_eV": -14.28, "lower_mark_eV": -14.6, "upper_mark_eV": -14.0}, "Cu 3d": {"electrons_per_atom": 9.8, "centre_eV": -2.96, "lower_mark_eV": -3.1, "upper_mark_eV": -2.7}, "Ga 4s": {"electrons_per_atom": 1.4, "centre_eV": -6.07, "lower_mark_eV": -7.3, "upper_mark_eV": -2.7}, "Ga 4p": {"electrons_per_atom": 3.1, "centre_eV": -1.62, "lower_mark_eV": -5.9, "upper_mark_eV": -0.4}}, "states_at_the_fermi_level_per_eV_per_atom": 0.7, "mean_states_per_eV_per_atom_in_ranges_from_the_fermi_level": {"−1.5 to 0 eV": 0.7, "−0.3 to 0 eV": 0.56, "0 to 0.3 eV": 0.79, "0 to 1.5 eV": 0.82}, "shares_at_the_fermi_level_percent": {"Ba 5d": 64, "Ga 4p": 24, "Cu 3d": 2, "Ga 4s": 1, "the rest": 9}, "states_at_the_fermi_level_per_eV_per_atom_of_its_element": {"Ba 5d": 0.89, "Cu 3d": 0.1, "Ga 4s": 0.018, "Ga 4p": 0.49}}, "structure": {"cell": {"a": 10.624, "b": 10.839, "c": 7.072, "beta": 100.94}, "sites": [["Ba", "4e", 0, 0.0911, 0.25], ["Ba", "8f", 0.1619, 0.3982, 0.0723], ["Cu", "4e", 0, 0.7862, 0.25], ["Ga", "8f", 0.1651, 0.2865, 0.5873]], "relaxed_in": "r²SCAN", "starting_structure": "a calculated one from the Alexandria database"}, "ground_state": {"method": "r²SCAN", "program": "our DFT code", "energy_above_hull_meV_per_atom": 27, "magnetic_order": "none"}, "notes_on_the_results": {"notes": ["Within 1.5 eV of the Fermi level the density of states, per eV and atom and averaged over about 0.1 eV, is highest (1.27) at +1.40 eV. Within 1.5 eV of the Fermi level it is lowest (0.41) at −0.30 eV."]}, "run_times": {"this_property": ["Our DFT code, r²SCAN single point with density of states, 2 runs (12 atoms, 5×5×5 k-mesh, 810-point k-mesh for the density of states): 57 to 66 s each on 16 vCPUs (AMD EPYC).", "Of these, the runs added for the analysis of the shells (methods run: r²SCAN) used 15 vCPU-minutes.", "Of these, the runs added for the analysis of the Fermi level (methods run: r²SCAN) used 18 vCPU-minutes.", "A calculation may also rest on runs that weren't added for it."]}}